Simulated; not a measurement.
{"formula": "Sc14ZrAl", "space_group": "Amm2", "property": "electric field gradients and quadrupole couplings", "method": {"name": "r²SCAN", "program": "dft", "known_error": "In our tests on 74 crystals, none a known magnet or with a U, 83 quadrupole couplings lay typically 10% from the measured ones, but small ones can be far off, and in four salts with nearly degenerate d orbitals Fe's Mössbauer splittings were mostly 1.6 to 3 times too large."}, "notes": ["The gradients are for atoms at rest. Vzz is the tensor's principal value of largest size. A coupling is the size of eQVzz/h, for the isotope's tabulated quadrupole moment Q (Stone, IAEA, INDC(NDS)-0833, 2021). A site's number counts its element's sites in the structure's order.", "The gradients are those of the magnetic state, whose order, uneven filling of the orbitals or slight distortion can give a site a gradient or an asymmetry that the structure's symmetry forbids. Where it makes a site's atoms differ, the largest is given. An NQR line leaves out the hyperfine field of that order, which would split it."], "caution": "Some of these results are doubtful; see the notes after them.", "values": {"sites": {"Sc1": {"Vzz_1e21_V_per_m2": 0.59, "asymmetry": 0.03, "isotope": "45Sc", "quadrupole_coupling_size_MHz": 3.16, "highest_NQR_line_MHz": 0.676}, "Sc2": {"Vzz_1e21_V_per_m2": 1.21, "asymmetry": 0.87, "isotope": "45Sc", "quadrupole_coupling_size_MHz": 6.43, "highest_NQR_line_MHz": 1.26}, "Sc3": {"Vzz_1e21_V_per_m2": 0.75, "asymmetry": 0.16, "isotope": "45Sc", "quadrupole_coupling_size_MHz": 3.99, "highest_NQR_line_MHz": 0.852}, "Sc4": {"Vzz_1e21_V_per_m2": -0.66, "asymmetry": 0.08, "isotope": "45Sc", "quadrupole_coupling_size_MHz": 3.52, "highest_NQR_line_MHz": 0.754}, "Sc5": {"Vzz_1e21_V_per_m2": 1.06, "asymmetry": 0.52, "isotope": "45Sc", "quadrupole_coupling_size_MHz": 5.65, "highest_NQR_line_MHz": 1.18}, "Sc6": {"Vzz_1e21_V_per_m2": -1.51, "asymmetry": 0.58, "isotope": "45Sc", "quadrupole_coupling_size_MHz": 8.02, "highest_NQR_line_MHz": 1.66}, "Sc7": {"Vzz_1e21_V_per_m2": -0.95, "asymmetry": 0.92, "isotope": "45Sc", "quadrupole_coupling_size_MHz": 5.07, "highest_NQR_line_MHz": 0.987}, "Zr": {"Vzz_1e21_V_per_m2": 3.9, "asymmetry": 0.36, "isotope": "91Zr", "quadrupole_coupling_size_MHz": 16.6, "highest_NQR_line_MHz": 4.86}, "Al": {"Vzz_1e21_V_per_m2": -2.43, "asymmetry": 0.27, "Vzz_axis": "along a", "isotope": "27Al", "quadrupole_coupling_size_MHz": 8.63, "highest_NQR_line_MHz": 2.55}}}, "structure": {"cell": {"a": 9.965, "b": 7.673, "c": 10.092}, "sites": [["Sc", "2a", 0, 0, 0], ["Sc", "2a", 0, 0, 0.4479], ["Sc", "4c", 0.2282, 0, 0.2203], ["Sc", "4c", 0.2794, 0, 0.6551], ["Sc", "4d", 0, 0.2032, 0.7203], ["Sc", "4e", 0.5, 0.2087, 0.1574], ["Sc", "8f", 0.2595, 0.2096, 0.9358], ["Zr", "2b", 0.5, 0, 0.4232], ["Al", "2b", 0.5, 0, 0.879]], "relaxed_in": "r²SCAN", "starting_structure": "a calculated one from the Alexandria database"}, "ground_state": {"method": "r²SCAN", "program": "dft", "energy_above_hull_meV_per_atom": 72, "magnetic_order": "ferrimagnetic", "kind_of_order_is_decided_in_this_method": false}, "notes_on_the_results": {"notes": ["By Löwdin's projections, Al's p orbital along the axis of Vzz holds 1.05 electrons, and the two across it 0.93 each on average. These counts move charge from anions to cations, so they compare only between sites with like neighbours, and to about 0.03 electron. In our tests an imbalance of under 0.2 electron followed the gradient poorly.", "At Sc1, Sc2, Sc3, Sc4, Sc5, Sc6, Sc7 and Zr, a coarser mesh of k-points may change the gradient by up to a quarter, or by 0.04 × 10²¹ V/m² where it is small.", "Where the asymmetry is near 1, Vzz's sign and axis say little.", "The remaining notes are on the crystal's structure and ground state.", "The magnetic order is undecided, since the lowest states are too close to rank with confidence. DFT often gives a metal weak moments that the real one lacks, so this one's may not be real."]}, "run_times": {"this_property": ["r²SCAN single point with electric field gradients, 2 runs (16 atoms, spin-polarised): 3.3 min (500 k-points) and 3.8 min (240 k-points) on 16 vCPUs.", "r²SCAN single point (16 atoms, 240 k-points, spin-polarised): 2.4 min on 16 vCPUs (AMD EPYC).", "Together these used 2.5 vCPU-hours."]}}